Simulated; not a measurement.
{"material": "Lu3Ir3Ga8", "space_group": "Immm (71)", "method": "Plane-wave PAW DFT in our DFT code, on a perfect, fully ordered crystal, which may really be disordered, or stable only at another pressure or temperature. The main method, r²SCAN, relaxed it at 0 K within its space group, and searched its primitive cell for a lower electronic or magnetic state. Its Fermi surface is in r²SCAN, PBEsol, LAK (the meta-GGA of Lebeda, Aschebrock and Kümmel), HSE06 and r²SCAN with spin–orbit coupling, all from that structure and any moments, with no further search. Spin–orbit coupling is left out unless it's named. The interpolated bands were cut into sheets at a row of energies, for a thermal mean at 295 K, and Chambers's formula was summed over the electrons' semiclassical orbits on them, without magnetic breakdown. Except in any section on phonons, the scattering isn't calculated. Every state is assumed to have either the same mean free path λ or the same relaxation time, whose size then cancels from the weak-field Hall coefficient. In r²SCAN, PBEsol, LAK, HSE06 and r²SCAN with spin–orbit coupling the sheets are the program's coarser ones, since the run with the usual ones failed. The Hall tensors for assumed scattering in r²SCAN, PBEsol, LAK, HSE06 and r²SCAN with spin–orbit coupling, at 295 K, and any bands' parts of them, come instead from further runs, in which our own code summed the weak-field limit of Chambers's formula over the sheets' triangles, with no orbits. Those sheets were cut at the usual accuracy, though in PBEsol, LAK, HSE06 and r²SCAN with spin–orbit coupling without the program's optional refinement.", "definitions": "The Hall tensor R is that of E = (R B) × J, and is negative for electrons. Its mean is a third of its trace. The Hall density is 1/|eR|, from that mean, and counts the carriers only for a single round pocket. ρλ is the resistivity times an equal path, and its mean is that of the mean conductivity. The Hall mobility is the size of the mean R over the mean resistivity, so in an anisotropic metal it mixes directions. It's left out where the anisotropy is extreme, or puts it above the mobility for every choice of axes. The ballistic conductance is per area of the named plane. x lies along a, y in the plane of a and b, and z at right angles to both.", "tests": "Our tests, as shares of a Hall tensor's largest component (or of 0.5e-10 m³/C, if that is more), for assumed scattering: in the main method, finer meshes and sheets moved about 4,000 metals' tensors at 0 K by a median 0.3%, about one in 100 by over 10%, and the worst by 56%. Our own sum over the triangles stands in for the orbits where the usual sheets failed, where ρλ differs over tenfold between directions, or where the tensors at 0 and 295 K lie very far apart. In PBEsol, VASP with BoltzTraP2 repeated 131 cells of up to 8 atoms within a median 2.5% for equal paths and 5% for equal times, though a tenth were over about 20% off, and the worst 73%. The finer settings moved the mean transverse magnetoresistance at 100 T nm by a median 0.3% of itself and up to 20%, where it's over 0.001%. HSE06's k-mesh is twice as coarse as the others', and neither it nor the phonons' meshes were tested.", "lab_check": "Our Hall coefficients missed their lab check, which was fixed beforehand for equal paths. In 15 nonmagnetic compounds at room temperature, two of them silicides and none an aluminide, the main method's differed from the measured ones by a median 59%, with one sign wrong, and 5 of 14 elements' signs were wrong too. For equal times the compounds' differed by 57%, with no sign wrong. With the phonons' own scattering they differed by 39%, with no sign wrong, in the 14 that gave a value. Most of the measurements are of films or were read off figures, and three doubtful ones were left out. Other studies of three of our worst misses, which we looked for only afterwards, differ from those used by up to tenfold and lie nearer to ours, so these figures may overstate our errors up to twofold.", "doubts": ["Some of these results are doubtful; see the notes after them."], "with_the_phonons'_scattering": "Its phonons weren't calculated, so its stability is unchecked too.", "Hall_coefficient_at_295_K_for_assumed_scattering_1e-10_m3_C": {"r²SCAN": {"equal_mean_free_paths": {"field along a": -3.09, "field along b": 4.16, "field along c": 1.4, "mean": 0.821}, "equal_relaxation_times": {"field along a": -7.33, "field along b": -2.03, "field along c": -0.508, "mean": -3.29}}, "PBEsol": {"equal_mean_free_paths": {"field along a": -2.8, "field along b": 3.47, "field along c": 1.21, "mean": 0.626}, "equal_relaxation_times": {"field along a": -5.74, "field along b": -1.65, "field along c": -0.921, "mean": -2.77}}, "LAK": {"equal_mean_free_paths": {"field along a": -2.81, "field along b": 3.87, "field along c": 1.58, "mean": 0.881}, "equal_relaxation_times": {"field along a": -5.91, "field along b": -1.82, "field along c": -0.257, "mean": -2.66}}, "HSE06": {"equal_mean_free_paths": {"field along a": -3.15, "field along b": 3.77, "field along c": 0.995, "mean": 0.537}, "equal_relaxation_times": {"field along a": -7.11, "field along b": -2.23, "field along c": -0.295, "mean": -3.21}}, "r²SCAN with spin–orbit coupling": {"equal_mean_free_paths": {"field along a": -7.92, "field along b": 4.11, "field along c": 1.24, "mean": -0.856}, "equal_relaxation_times": {"field along a": -10.2, "field along b": -1.73, "field along c": -0.481, "mean": -4.14}}}, "its_mean_for_equal_paths": {"sign": "The methods disagree on its sign.", "range_across_methods_1e-10_m3_C": 1.74, "as_percent_of_their_mean_size": 230.0, "equal_times_give_the_opposite_sign_in": ["r²SCAN", "PBEsol", "LAK", "HSE06"]}, "from_that_mean": {"r²SCAN with spin–orbit coupling": {"sign": "as of electrons", "Hall_density_1e22_per_cm3": 7.29, "Hall_density_per_atom": 1.27, "Hall_mobility_for_each_nm_of_path_cm2_V_s": 0.362}}, "by_band_in_r²SCAN_for_equal_paths": {"about": "The bands near the Fermi level, upwards in energy, but for those with next to no part. Two that a screw axis sticks together on a face of the zone count as one.", "bands": [{"percent_of_the_conductivity": 2.5, "part_of_the_mean_Hall_coefficient_1e-10_m3_C": 1.34}, {"percent_of_the_conductivity": 24.2, "part_of_the_mean_Hall_coefficient_1e-10_m3_C": 3.11}, {"percent_of_the_conductivity": 31.2, "part_of_the_mean_Hall_coefficient_1e-10_m3_C": 0.003}, {"percent_of_the_conductivity": 31.0, "part_of_the_mean_Hall_coefficient_1e-10_m3_C": -1.64}, {"percent_of_the_conductivity": 11.2, "part_of_the_mean_Hall_coefficient_1e-10_m3_C": -2.0}]}, "magnetoresistance": {"about": "The rise of the resistivity in a field, in % and to no finer than 0.001, for equal paths. It depends only on the field times the path. A mean is over fields and currents along x, y and z. These values have no lab check.", "transverse_mean": {"r²SCAN": {"100 T nm": 3.4, "1000 T nm": 89.0}, "PBEsol": {"100 T nm": 3.7, "1000 T nm": 90.0}, "LAK": {"100 T nm": 3.6, "1000 T nm": 91.0}, "HSE06": {"100 T nm": 3.4, "1000 T nm": 91.0}, "r²SCAN with spin–orbit coupling": {"100 T nm": 2.8, "1000 T nm": 84.0}}, "longitudinal_mean": {"r²SCAN": {"100 T nm": 1.6, "1000 T nm": 26.0}, "PBEsol": {"100 T nm": 1.8, "1000 T nm": 27.0}, "LAK": {"100 T nm": 1.7, "1000 T nm": 27.0}, "HSE06": {"100 T nm": 1.6, "1000 T nm": 28.0}, "r²SCAN with spin–orbit coupling": {"100 T nm": 1.2, "1000 T nm": 25.0}}, "in_r²SCAN_at_100_T_nm": {"field along x": {"current along x": 0.73, "current along y": 3.4, "current along z": 3.9}, "field along y": {"current along x": 1.3, "current along y": 1.5, "current along z": 4.0}, "field along z": {"current along x": 2.1, "current along y": 5.9, "current along z": 2.6}}}, "Fermi_surface": {"r²SCAN": {"rho_lambda_1e-16_ohm_m2": {"along a": 16.7, "along b": 19.7, "along c": 33.8, "mean": 21.4}, "mean_speed_1e5_m_s": 4.31, "ballistic_conductance_1e15_S_m2": {"(001)": 0.249, "(100)": 0.407, "(010)": 0.357, "(110)": 0.403, "(101)": 0.396, "(011)": 0.341, "(111)": 0.392}}, "PBEsol": {"rho_lambda_1e-16_ohm_m2": {"along a": 16.0, "along b": 18.5, "along c": 31.8, "mean": 20.3}, "mean_speed_1e5_m_s": 4.08, "ballistic_conductance_1e15_S_m2": {"(001)": 0.268, "(100)": 0.422, "(010)": 0.378, "(110)": 0.425, "(101)": 0.412, "(011)": 0.359, "(111)": 0.413}}, "LAK": {"rho_lambda_1e-16_ohm_m2": {"along a": 16.3, "along b": 20.0, "along c": 33.6, "mean": 21.3}, "mean_speed_1e5_m_s": 4.45, "ballistic_conductance_1e15_S_m2": {"(001)": 0.253, "(100)": 0.416, "(010)": 0.355, "(110)": 0.41, "(101)": 0.404, "(011)": 0.341, "(111)": 0.399}}, "HSE06": {"rho_lambda_1e-16_ohm_m2": {"along a": 16.0, "along b": 22.1, "along c": 37.6, "mean": 22.3}, "mean_speed_1e5_m_s": 5.0, "ballistic_conductance_1e15_S_m2": {"(001)": 0.232, "(100)": 0.419, "(010)": 0.328, "(110)": 0.405, "(101)": 0.404, "(011)": 0.315, "(111)": 0.392}}, "r²SCAN with spin–orbit coupling": {"rho_lambda_1e-16_ohm_m2": {"along a": 16.8, "along b": 22.9, "along c": 42.3, "mean": 23.7}, "mean_speed_1e5_m_s": 4.01, "ballistic_conductance_1e15_S_m2": {"(001)": 0.208, "(100)": 0.396, "(010)": 0.312, "(110)": 0.383, "(101)": 0.38, "(011)": 0.296, "(111)": 0.371}}}, "at_0_K": {"Hall_coefficient_1e-10_m3_C": {"r²SCAN": {"equal_mean_free_paths": {"field along a": -2.15, "field along b": 5.63, "field along c": 2.03, "mean": 1.84}, "equal_relaxation_times": {"field along a": -7.28, "field along b": -1.81, "field along c": -0.156, "mean": -3.08}}}, "largest_change_of_a_component_with_finer_meshes_and_sheets_in_r²SCAN": {"equal_mean_free_paths": {"1e-10_m3_C": 0.01, "percent_of_the_largest_component": 0.2}, "equal_relaxation_times": {"1e-10_m3_C": 0.011, "percent_of_the_largest_component": 0.1}}}, "copper_calculated_likewise": {"Hall_coefficient_at_295_K_1e-10_m3_C": {"with_the_phonons'_scattering": {"r²SCAN": -0.399, "PBEsol": -0.389, "RPBE": -0.477}, "equal_mean_free_paths": {"r²SCAN": -0.357, "PBEsol": -0.358, "LAK": -0.35, "HSE06": -0.375}, "equal_relaxation_times": {"r²SCAN": -0.452, "PBEsol": -0.453, "LAK": -0.444, "HSE06": -0.472}}, "transverse_magnetoresistance_at_100_T_nm_percent": {"r²SCAN": 0.027, "PBEsol": 0.027, "LAK": 0.027, "HSE06": 0.028}}, "structure_in_r²SCAN": {"conventional_cell": {"lengths_A": [4.1247, 9.6964, 12.1962], "angles_deg": [90.0, 90.0, 90.0]}, "primitive_vectors_A": [[-2.0624, 4.8482, 6.0981], [2.0624, -4.8482, 6.0981], [2.0624, 4.8482, -6.0981]], "fractional_sites": [["Lu", 0.0, 0.0, 0.0], ["Lu", 0.3326, 0.3326, 0.0], ["Lu", 0.6674, 0.6674, 0.0], ["Ir", 0.5, 0.0, 0.5], ["Ir", 0.7228, 0.5, 0.2228], ["Ir", 0.2772, 0.5, 0.7772], ["Ga", 0.4091, 0.1242, 0.2848], ["Ga", 0.8394, 0.1242, 0.7152], ["Ga", 0.1606, 0.8758, 0.2848], ["Ga", 0.5909, 0.8758, 0.7152], ["Ga", 0.701, 0.3291, 0.3719], ["Ga", 0.9572, 0.3291, 0.6281], ["Ga", 0.0428, 0.6709, 0.3719], ["Ga", 0.299, 0.6709, 0.6281]]}, "notes_on_the_results": {"doubts": ["In HSE06 the program warned of a possible lower state, with a gap or unpaired spins, though true metals can get that warning too. None was searched for.", "The mean Hall coefficient's sign depends on the scattering: r²SCAN's for equal paths is the opposite of that for equal times, and so may be wrong.", "In r²SCAN its bands' parts of the mean Hall coefficient for equal paths nearly cancel, so unequal scattering could change even its sign.", "In r²SCAN its ρλ differs 2-fold between directions, so a polycrystal's Hall coefficient can lie far from this mean."]}, "run_times": ["relaxation of the crystal in our DFT code, with no result as it ran out of memory: 70 s on 32 vCPUs (AMD EPYC).", "r²SCAN relaxation of the crystal, with a search for lower electronic states, in our DFT code (14 atoms): 240 s on one H100.", "r²SCAN Fermi sheets at 295 K, with their orbits in a magnetic field, in our DFT code, in which at least one calculation stopped for want of memory: 419 s on 16 vCPUs (Intel Xeon).", "r²SCAN Fermi sheets at 295 K, with their orbits in a magnetic field, in our DFT code (14 atoms): 270 s on 16 vCPUs (Intel Xeon).", "r²SCAN Fermi sheets at 0 K, with their orbits in a magnetic field, in our DFT code, 2 runs (14 atoms): 118 to 551 s each on 16 vCPUs (AMD EPYC, Intel Xeon).", "PBEsol Fermi sheets at 295 K, with their orbits in a magnetic field, in our DFT code, in which at least one calculation stopped for want of memory: 263 s on 16 vCPUs (AMD EPYC 9755).", "PBEsol Fermi sheets at 295 K, with their orbits in a magnetic field, in our DFT code (14 atoms): 107 s on 16 vCPUs (AMD EPYC).", "LAK Fermi sheets at 295 K, with their orbits in a magnetic field, in our DFT code, in which at least one calculation stopped for want of memory: 475 s on 16 vCPUs (Intel Xeon).", "LAK Fermi sheets at 295 K, with their orbits in a magnetic field, in our DFT code (14 atoms): 202 s on 16 vCPUs (Intel Xeon).", "HSE06 Fermi sheets at 295 K, with their orbits in a magnetic field, in our DFT code, in which at least one calculation stopped for want of memory: 697 s on 16 vCPUs (AMD EPYC).", "HSE06 Fermi sheets at 295 K, with their orbits in a magnetic field, in our DFT code (14 atoms): 549 s on 16 vCPUs (Intel Xeon).", "r²SCAN with spin–orbit coupling Fermi sheets at 295 K, with their orbits in a magnetic field, in our DFT code, in which at least one calculation stopped for want of memory, 2 runs: 397 to 1,008 s each on 16 vCPUs (AMD EPYC, Intel Xeon).", "r²SCAN with spin–orbit coupling Fermi sheets at 295 K, with their orbits in a magnetic field, in our DFT code (14 atoms): 403 s on 32 vCPUs (AMD EPYC 9755).", "r²SCAN Fermi sheets at 295 K, for the sum over their triangles, in our DFT code (14 atoms): 1,190 s on 16 vCPUs (Intel Xeon).", "PBEsol Fermi sheets at 295 K, for the sum over their triangles, in our DFT code (14 atoms): 96 s on 16 vCPUs (AMD EPYC).", "LAK Fermi sheets at 295 K, for the sum over their triangles, in our DFT code (14 atoms): 127 s on 16 vCPUs (AMD EPYC).", "HSE06 Fermi sheets at 295 K, for the sum over their triangles, in our DFT code (14 atoms): 969 s on 16 vCPUs (Intel Xeon).", "r²SCAN with spin–orbit coupling Fermi sheets at 295 K, for the sum over their triangles, in our DFT code, in which at least one calculation stopped for want of memory: 1,049 s on 16 vCPUs (Intel Xeon).", "r²SCAN with spin–orbit coupling Fermi sheets at 295 K, for the sum over their triangles, in our DFT code (14 atoms): 391 s on 32 vCPUs (AMD EPYC)."]}